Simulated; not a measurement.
{"material": "I-42m Zr₃GeO₈(001) on Im-3m Nb(100)", "what": "A dielectric film's permittivity, and the inverse capacitance of its ideal interface, calculated in r²SCAN+rVV10", "check_against_measurements": "The interface capacitance from this method failed its check against measurements, so it is only an ideal, abrupt interface's and shouldn't be taken for a real device's. On six measured capacitors it did worse than guessing, being about 60 m²/F too low for two of amorphous Al₂O₃, for which sapphire stood in, and from 7 too low to 9 too high for the others. The permittivities were far better than guessing, but also missed the bars that were set beforehand: the static one through a few crystals with soft modes, and the electronic one narrowly.", "cell": {"method": "Both lattices are from r²SCAN+rVV10 in VASP, and the electrode is strained to fit the film. This is the pair's smallest fit, whose faces needn't be those that would grow. The learned potential PET-MAD, with D3's dispersion, relaxed 32 placings and chose the endings and how the two lie. r²SCAN+rVV10 in our DFT code then relaxed the stack to 0.01 eV/Å, within any symmetry that it nearly had, and with the electrode's last 3 Å held where that potential left it. The DFT runs have no spin. It wasn't searched for unstable modes, and nothing tests whether the two would react.", "film": {"bulk_lattice_lengths_A": [5.009, 5.009, 10.454], "atoms": 120, "thickness_between_outer_atoms_A": 26.0, "plane_at_the_interface_before_relaxing": "4 O"}, "electrode": {"bulk_lattice_lengths_A": [3.294, 3.294, 3.294], "atoms": 30, "thickness_between_outer_atoms_A": 8.6, "plane_at_the_interface_before_relaxing": "5 Nb", "strain_in_the_plane": "−3.8% and −3.8%"}, "shortest_distance_across": "2.03 Å, from the electrode's Nb to the film's O"}, "definitions": "The permittivity is along the film's normal. For a film of thickness t, 1/C per area is t/(ε ε₀) plus this one interface's inverse capacitance, and a capacitor's other interface adds its own. t counts from where the film would begin if all its atoms had the density of its middle, and each Å by which that plane is moved into the film adds 11.29/ε m²/F. A negative value only means that the film acts thinner than t. The added oxide thickness is the same quantity in Å of SiO₂. The electrode's imperfect screening is included. A small part of that, the Fermi level's rise within its bands, was worked out from its levels outside the program. Here t counts from 1.55 Å above the electrode's highest atom. Our DFT code's own output counts t from the input's dielectric_boundary, midway between the two sides, and lacks that small part, so it prints another value.", "with_relaxed_ions": {"method": "r²SCAN+rVV10, on 4×4 k-points with 0.15 eV of Gaussian smearing. A charged sheet over the film draws in 3×10¹² electrons per cm², and the values come from a straight line through the potential's change in the film. The ions relax in its field, at 0 K, with the film free along its normal and in shear but clamped in its plane. Constant forces cancel those that the first relaxation left.", "program": "Our DFT code (PAW, 500 eV)", "known_error": "The permittivity was a median of 4% from measurements at room temperature, on 39 crystals, but four of the five measured above 30 came out 18 to 110% too high. The inverse capacitance failed its check, and in trials on about 40 stacks a thicker film, a tighter relaxation or an electrode's finer k-mesh moved it by up to 0.8 m²/F, but for one that then fell into another structure.", "errors_from_the_lines_bend_and_any_leak_alone": {"permittivity": 0.08, "inverse_capacitance_m2_per_F": 0.05}, "static_permittivity": 15.7, "inverse_interface_capacitance_m2_per_F": -0.4, "added_oxide_thickness_A": -0.1}, "with_frozen_ions": {"method": "r²SCAN+rVV10, on 4×4 k-points with 0.15 eV of Gaussian smearing. A charged sheet over the film draws in 3×10¹² electrons per cm², and the values come from a straight line through the potential's change in the film. The ions are frozen.", "program": "Our DFT code (PAW, 500 eV)", "known_error": "The permittivity was 5% too high on average, against 36 measured crystals. This inverse capacitance wasn't compared with measurements. A k-mesh twice as fine moved it by up to 0.3 m²/F on ten electrodes. VASP repeated it within 0.5 on five of the six stacks that had a value in both codes.", "errors_from_the_lines_bend_and_any_leak_alone": {"permittivity": 0.003, "inverse_capacitance_m2_per_F": 0.02}, "electronic_permittivity": 4.56, "inverse_interface_capacitance_m2_per_F": -0.8, "added_oxide_thickness_A": -0.3}, "bulk_crystal": {"method": "The dielectric response of the film's bulk crystal in r²SCAN+rVV10, along the film's normal, at 0 K and in a fixed cell", "program": "our DFT code", "known_error": "Against measurements, the electronic value was 5% too high on average (41 crystals). The static one was a median of 5% off (43), but up to 60% too high where a mode is soft, and over three times too high in rutile.", "pressure_at_this_lattice_GPa": -0.3, "static_permittivity": 15.7, "electronic_permittivity": 4.56}, "structure": {"about": "As relaxed above. The first 120 atoms are the film's.", "cell_in_the_plane_A": [[5.009, 5.009], [-5.009, 5.009]], "symbols": "O O Zr Zr O O O O Zr Ge O O O O Zr Zr O O O O Zr Ge O O O O Zr Zr O O O O Zr Ge O O O O Zr Zr O O O O Zr Ge O O O O Zr Zr O O O O Zr Ge O O O O Zr Zr O O O O Zr Ge O O O O Zr Zr O O O O Zr Ge O O O O Zr Zr O O O O Zr Ge O O O O Zr Zr O O O O Zr Ge O O O O Zr Zr O O O O Zr Ge O O Nb Nb Nb Nb Nb Nb Nb Nb Nb Nb Nb Nb Nb Nb Nb Nb Nb Nb Nb Nb Nb Nb Nb Nb Nb Nb Nb Nb Nb Nb", "positions_A": "3.77 3.49 41.90; 1.07 1.69 41.90; 2.60 4.81 40.97; 0.20 7.42 40.97; 0.89 4.09 40.09; -1.06 6.10 40.09; 3.45 3.70 39.20; -3.62 6.49 39.20; -0.08 0.09 38.35; 2.42 2.59 38.29; -1.49 6.53 37.40; 1.32 3.66 37.40; 0.89 1.08 36.65; 3.94 4.11 36.65; -0.09 2.60 35.71; -2.60 5.09 35.71; -1.61 6.62 34.77; 1.44 3.57 34.77; 0.98 1.15 34.02; 3.85 4.03 34.02; 2.42 2.59 33.09; -0.09 0.09 33.09; 0.98 4.03 32.16; -1.16 6.16 32.16; 3.40 3.57 31.43; 1.43 1.61 31.43; -2.60 5.09 30.48; -0.09 2.59 30.48; 0.89 4.11 29.53; -1.08 6.07 29.54; 3.47 3.66 28.80; 1.34 1.52 28.80; -0.10 0.08 27.87; 2.41 2.59 27.87; -1.53 6.53 26.94; 1.34 3.65 26.93; 0.88 1.06 26.20; 3.93 4.11 26.21; -0.10 2.58 25.26; -2.61 5.08 25.25; -1.63 6.62 24.32; 1.40 3.58 24.30; 0.98 1.14 23.57; 3.83 4.03 23.59; 2.39 2.59 22.64; -0.10 0.07 22.65; 0.94 4.01 21.68; -1.16 6.18 21.75; 3.38 3.58 21.01; -3.56 6.60 20.95; -2.57 5.12 20.03; -0.14 2.57 20.05; 1.15 3.80 19.06; -0.82 5.86 19.24; -1.23 8.37 18.32; -3.25 6.12 18.18; -4.86 4.87 17.65; -2.33 7.41 17.11; -1.07 6.14 16.40; 0.48 3.99 15.86; -1.69 3.94 41.90; 1.52 6.25 41.90; -2.77 5.38 40.97; -0.37 2.77 40.97; -4.08 4.12 40.09; -1.09 1.06 40.09; -1.48 3.62 39.20; 1.31 6.57 39.20; -0.08 5.10 38.35; -2.59 2.59 38.29; -1.52 1.50 37.40; 1.35 8.70 37.40; 0.91 6.08 36.65; -1.07 4.12 36.65; -0.09 7.59 35.71; 2.43 5.09 35.71; -1.61 1.61 34.77; -3.57 3.57 34.77; 0.98 6.16 34.02; -1.15 4.03 34.02; -2.59 2.59 33.09; -0.09 5.10 33.09; -4.03 4.03 32.16; -1.16 1.16 32.16; -1.61 3.57 31.43; 1.43 6.62 31.43; 2.41 5.09 30.48; -0.09 7.59 30.48; 0.89 9.12 29.53; 3.93 6.08 29.53; -1.53 3.66 28.80; 1.34 6.53 28.80; -0.10 5.09 27.87; -2.60 2.59 27.87; 3.48 6.53 26.94; 1.34 8.66 26.93; 0.88 6.07 26.19; -1.08 4.11 26.20; -0.10 7.60 25.26; 2.41 5.09 25.25; -1.63 1.61 24.32; -3.60 3.57 24.30; 0.98 6.15 23.55; -1.18 4.03 23.57; -2.60 2.57 22.63; -0.10 5.08 22.64; 0.94 9.01 21.69; -1.15 1.18 21.75; -1.62 3.57 20.98; 1.47 6.58 20.91; 2.44 5.08 19.97; -0.13 7.60 20.09; -3.81 3.78 19.08; -0.83 0.84 19.21; -1.21 3.28 18.18; 1.81 6.05 18.01; 0.06 4.89 17.59; -2.24 2.27 16.93; -0.80 1.19 16.30; 0.32 8.86 15.94; -1.09 4.44 6.00; -2.10 6.45 7.61; -1.09 4.45 9.30; -2.09 6.45 11.10; -1.12 4.46 12.76; -1.89 6.57 14.44; 1.91 3.44 6.00; 0.91 5.45 7.61; 1.91 3.44 9.30; 0.93 5.44 11.05; 1.95 3.46 12.73; 0.97 5.33 14.39; 2.91 6.44 6.00; -3.10 3.44 7.61; 2.92 6.45 9.30; -3.09 3.45 11.07; 2.93 6.48 12.69; -3.33 3.26 14.56; -4.10 5.44 6.00; -0.09 2.44 7.61; -4.10 5.45 9.31; -0.09 2.46 11.10; -4.05 5.48 12.83; -0.14 2.54 14.51; -0.09 7.44 6.00; 3.91 4.44 7.61; -0.09 7.46 9.29; 3.93 4.48 11.07; -0.08 7.46 12.69; 4.02 4.66 14.53"}, "notes_on_the_results": {"warnings": ["At the interface, 2 O of the film's atoms lost at least half of their bonds within it."]}, "run_times": ["structure search with the learned potential PET-MAD and D3 (150 atoms): 436 s on 16 vCPUs (AMD EPYC).", "r²SCAN+rVV10 relaxation of the stack in our DFT code (150 atoms): 988 s on 32 vCPUs (AMD EPYC).", "r²SCAN+rVV10 gating of the stack with frozen ions in our DFT code (150 atoms): 435 s on 32 vCPUs (AMD EPYC).", "r²SCAN+rVV10 gating of the stack with relaxed ions in our DFT code (150 atoms): 2,091 s on 60 vCPUs (Intel Xeon).", "r²SCAN+rVV10 dielectric response of the bulk crystal in our DFT code (12 atoms): 71 s on 16 vCPUs (AMD EPYC)."]}